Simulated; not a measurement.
{"formula": "Mg8GaAl2", "space_group": "Immm", "property": "relaxed structure and formation energy", "method": {"name": "r²SCAN", "program": "dft", "known_error": "On alloys and other crystals with few anions or none in our tests, it missed measured formation enthalpies by 0.05 eV per atom and volumes by 1.5% on average. Its competing phases and elements may have used any of our builds. Put on one zero, their energies agreed within 0.13 meV per atom in nine of ten, but about one magnetic run in fifty ended in another state."}, "notes": ["A learned potential took the relaxation's first steps, and DFT finished it. No distortion of lower symmetry was looked for, except any that an order of spins or orbitals brings, so the crystal may be unstable against one.", "The hull is built from a list of measured and predicted phases of these elements, in the same method. Most of those were relaxed by a learned potential and then loosely by DFT, which in a few left the potential's cell as it was.", "The states at the Fermi level are averaged over about 0.1 eV.", "A label such as Mg1 counts that element's sites, in the structure's order.", "The formation energy is relative to hcp Mg, α-Ga and fcc Al.", "Our list of phases has no other structure of this formula, so none was compared."], "structure": {"cell": {"a": 4.848, "b": 6.568, "c": 14.417}, "sites": [["Mg", "4g", 0, 0.2615, 0], ["Mg", "4i", 0, 0, 0.1783], ["Mg", "8l", 0, 0.2361, 0.3544], ["Ga", "2b", 0, 0.5, 0.5], ["Al", "4j", 0.5, 0, 0.3197]], "relaxed_in": "r²SCAN", "before_relaxation": {"source": "a calculated one from the Alexandria database", "space_group": "Immm", "cell": {"a": 4.846, "b": 6.621, "c": 14.565}, "sites": [["Mg", "4g", 0, 0.264, 0], ["Mg", "4i", 0, 0, 0.1775], ["Mg", "8l", 0, 0.2343, 0.3547], ["Ga", "2b", 0, 0.5, 0.5], ["Al", "4j", 0.5, 0, 0.3179]]}}, "values": {"formation_energy_eV_per_atom": -0.009, "energy_above_hull_meV_per_atom": 44, "cohesive_energy_eV_per_atom": 2.16, "band_gap_eV": 0.0, "states_at_fermi_level_per_eV_per_atom": 0.34, "unenhanced_sommerfeld_coefficient_mJ_per_K2_per_mol_of_atoms": 0.8, "density_g_per_cm3": 2.3, "volume_Å3_per_atom": 20.87, "magnetic_order": "none", "dimensions_of_bonding": 3, "is_polar": false, "nearest_neighbours_Å": {"Mg–Ga": 2.72, "Mg–Al": 2.92, "Mg–Mg": 2.97}, "neighbours": {"Mg1": "2 Ga at 2.97 Å, 2 Al at 3.03 Å and 8 Mg at 3.09 to 3.43 Å", "Mg2": "8 Mg (2 at 2.97, 4 at 3.02 and 2 at 3.09 Å) and 4 Al (2 at 3.17 and 2 at 3.28 Å)", "Mg3": "1 Ga at 2.72 Å, 3 Al (2 at 2.92 and 1 at 3.05 Å) and 6 Mg at 2.97 to 3.21 Å", "Ga": "8 Mg (4 at 2.72 and 4 at 2.97 Å) [cube]", "Al": "12 Mg at 2.92 to 3.28 Å [anticuboctahedron]"}, "lowest_mixture_of_other_formulas": [{"formula": "Mg3Al2", "space_group": "P4_132", "share_of_atoms": 0.455, "formation_energy_eV_per_atom": -0.018, "structure_is_from": "OQMD"}, {"formula": "Mg5Ga2", "space_group": "Ibam", "share_of_atoms": 0.318, "formation_energy_eV_per_atom": -0.142, "structure_is_from": "the Materials Project"}, {"formula": "Mg", "share_of_atoms": 0.227}], "energy_above_that_mixture_meV_per_atom": 44}, "notes_on_the_results": {"notes": ["No moments survive from a start with parallel spins."]}, "run_times": {"relaxation_and_ground_state": ["The learned potential PET-MAD, first guess at the structure, which DFT may not use (11 atoms): 12 s on 4 vCPUs (AMD EPYC).", "r²SCAN single point, 3 runs (11 atoms): from 7 s (144 k-points, light settings) to 16 s (144 k-points, spin-polarised, light settings) on 4 vCPUs (AMD EPYC), summing to 34 s.", "r²SCAN single point (11 atoms, 432 k-points): 7 s on 16 vCPUs (AMD EPYC).", "r²SCAN relaxation, 2 runs (11 atoms): 8 s (200 k-points, 4 steps) and 23 s (432 k-points, 5 steps) on 16 vCPUs (AMD EPYC).", "r²SCAN single point with band energies (11 atoms, 192 k-points, bands at 175 k-points): 10 s on 16 vCPUs (AMD EPYC).", "Together these used 16 vCPU-minutes."]}}